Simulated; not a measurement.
{"formula": "PbIn2O5", "space_group": "Cmcm", "property": "electric field gradients and quadrupole couplings", "method": {"name": "r²SCAN", "program": "dft", "known_error": "In our tests on 74 crystals, 83 quadrupole couplings of various elements lay typically 10% from the measured ones, and within 25% four times in five, though small ones can be far off."}, "notes": ["The gradients are for atoms at rest. Vzz is the tensor's principal value of largest size. A coupling is the size of eQVzz/h, for the isotope's tabulated quadrupole moment Q (Stone, IAEA, INDC(NDS)-0833, 2021). A site's number counts its element's sites in the structure's order.", "Spin–orbit coupling is left out, which can move the gradients at and beside Pb and In. In our tests it moved some heavy elements' by next to nothing, and Bi's in Bi₂Se₃ by over half.", "We haven't compared a gradient at Pb with measurement, so the known error doesn't cover it.", "The remaining notes are on the crystal's structure and ground state.", "The gap of an oxide of Zn, Cd, In or tetravalent Sn in r²SCAN is often half the real one."], "caution": "Some of these results are doubtful; see the notes after them.", "structure": {"cell": {"a": 4.089, "b": 10.869, "c": 10.762}, "sites": [["Pb", "4c", 0, 0.1829, 0.25], ["In", "8f", 0, 0.1392, 0.5644], ["O", "4c", 0, 0.7628, 0.25], ["O", "8f", 0, 0.0476, 0.112], ["O", "8f", 0, 0.3002, 0.0773]], "relaxed_in": "r²SCAN", "starting_structure": "a calculated one from the Alexandria database"}, "values": {"sites": {"Pb": {"Vzz_1e21_V_per_m2": 20.7, "asymmetry": 0.43}, "In": {"Vzz_1e21_V_per_m2": 2.87, "asymmetry": 0.47, "Vzz_axis": "at 47° to its shortest bond (to O)", "isotope": "115In", "quadrupole_coupling_size_MHz": 53.5, "highest_NQR_line_MHz": 8.76}, "O1": {"Vzz_1e21_V_per_m2": 4.29, "asymmetry": 0.05, "isotope": "17O", "quadrupole_coupling_size_MHz": 2.65, "highest_NQR_line_MHz": 0.796}, "O2": {"Vzz_1e21_V_per_m2": 9.49, "asymmetry": 0.89, "isotope": "17O", "quadrupole_coupling_size_MHz": 5.87, "highest_NQR_line_MHz": 1.58}, "O3": {"Vzz_1e21_V_per_m2": -4.08, "asymmetry": 0.12, "isotope": "17O", "quadrupole_coupling_size_MHz": 2.53, "highest_NQR_line_MHz": 0.756}}}, "ground_state": {"method": "r²SCAN", "program": "dft", "energy_above_hull_meV_per_atom": 43, "magnetic_order": "none"}, "notes_on_the_results": {"notes": ["By Löwdin's projections, In's p orbital along the axis of Vzz holds 0.37 electrons, and the two across it 0.38 each on average. These counts move charge from anions to cations, so they compare only between sites with like neighbours, and to about 0.03 electron. In our tests an imbalance of under 0.2 electron followed the gradient poorly.", "Where the asymmetry is near 1, Vzz's sign and axis say little."]}, "run_times": {"this_property": ["r²SCAN single point with electric field gradients (16 atoms, 180 k-points): 19 s on 4 vCPUs (Intel Xeon).", "r²SCAN single point (16 atoms, 180 k-points): 26 s on 4 vCPUs (Intel Xeon).", "Together these used 3.0 vCPU-minutes."]}}